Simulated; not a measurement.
{"formula": "Au2ZnAl", "space_group": "P4mm", "property": "optical response and colour of a metal", "method": {"name": "r²SCAN", "program": "dft", "known_error": "In our tests on 21 metals, its reflectance near 633 nm missed the measured one by 4 percentage points in the median, but by 19 to 28 in copper, TiN and AuAl₂, and in an earlier test by 38 in VN."}, "notes": ["The spectrum is that of independent particles, without local fields or spin–orbit coupling. The free electrons' damping isn't calculated, but taken as 0.1 eV. The transitions between bands are smeared by 0.1 eV, and their lifetimes, which would smooth peaks and dips, are left out.", "A reflectance is a flat surface's at normal incidence, and the colour is that of its mirror reflection in daylight. They and ε are means over polarisations. The film is free-standing and has that mean ε, and the sunlight is AM1.5G. The sphere is far smaller than the wavelength, and a value for a range is a mean over photon energy. The dip is the lowest clear local minimum from 390 to 750 nm, and its place is only rough.", "r²SCAN puts the filled d bands of Au too high, so any transitions from them begin too low, in a true metal by some tenths of an eV.", "The lowest plasmon is taken as the first energy at which ε₁ rises through zero with an ε₂ under 2, or under 5 if that zero is sharp. The strongest peak of energy loss can lie far higher. Over 8 eV ε₁ often grazes zero, so the plasmon can be many eV wide, and another zero could have counted. Its energy hasn't been tested against measurement."], "values": {"unscreened_plasma_energy_of_free_electrons_eV": 6.93, "least_unscreened_plasma_energy_over_polarisations_eV": 6.62, "polarisation_of_plasmon_and_onset": "none, as they are those of the mean ε", "lowest_plasmon_eV": 11.09, "interband_onset_eV": null, "reflectance_percent": {"450 nm": 64, "550 nm": 60, "633 nm": 64, "650 nm": 66}, "permittivity_at_633_nm": {"ε1": -10, "ε2": 22}, "dip_in_reflectance": {"wavelength_nm": 560, "reflectance_percent": 60}, "interband_ε2": {"0.5 eV": 7.2, "0.75 eV": 16, "1 eV": 24, "1.25 eV": 37, "1.5 eV": 48, "2 eV": 21, "3 eV": 16, "5 eV": 4.4}, "plasmonic_quality_−ε1/ε2_at_633_nm": 0.46, "colour_CIELAB": {"L*": 83, "a*": 2, "b*": -2, "C*": 3}, "sunlight_absorbed_by_an_opaque_piece_percent": 32, "daylight_through_a_10_nm_film_percent": 18, "width_of_hyperbolic_range_eV": 0.0, "absorption_of_a_small_sphere_in_water_um2_per_um3": {"400 to 700 nm": 12, "700 to 1350 nm": 3.7}, "mean_interband_ε2_from_800_to_2500_nm": 28}, "structure": {"cell": {"a": 3.504, "c": 5.341}, "sites": [["Au", "1a", 0, 0, 0], ["Au", "1b", 0.5, 0.5, 0.3267], ["Zn", "1a", 0, 0, 0.5117], ["Al", "1b", 0.5, 0.5, 0.8123]], "relaxed_in": "r²SCAN", "starting_structure": "a calculated one from the Alexandria database"}, "ground_state": {"method": "r²SCAN", "program": "dft", "energy_above_hull_meV_per_atom": 11, "magnetic_order": "none"}, "notes_on_the_results": {"notes": ["The free electrons' plasma energy is 6.93 eV (7.1 across c and 6.6 along c). The mean ε₁ first rises through zero at 1.12 eV, but with an ε₂ of 33 that is too damped to count as a plasmon. The lowest zero that is sharp, or has little loss, is the plasmon at 11.09 eV.", "Up to 8 eV, the mean ε₂ of the transitions between bands has a local peak of 55 at 1.4 eV. It is already over 1 at 0.3 eV, the lowest energy that is looked at, so no onset is given. A clear window, in which it stays under 1 just above the plasmon, is looked for only where the plasmon lies under 5 eV.", "At 633 nm, by axis, ε is −12 + 24i across c and −5.2 + 17i along c. Depending on the polarisation, it reflects 68% across c and 58% along c, a contrast of 10 points.", "The absorption of a small sphere of it in water has no strong, clear peak between 0.5 and 5 eV, but rises to 123 μm² per μm³ by 5 eV. The sphere's plasmon needs ε₁ near −3.5 and a small ε₂.", "From 2.26 eV to 2.87 eV, ε₁ is negative for one polarisation and positive for another, and that is the widest of several such stretches. But to count as hyperbolic it has to be larger in size than ε₂ in both, and no such range is 0.05 eV wide. Within that stretch it comes nearest at 2.52 eV, where ε is −15 + 21i across c and 3.8 + 17i along c."]}, "run_times": {"this_property": ["r²SCAN single point with independent-particle optics (4 atoms, 864 k-points, 21 empty bands, k·p interpolation between the k-points): 13 min on 4 vCPUs (AMD EPYC)."]}}